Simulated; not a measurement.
{"formula": "KSrBr3", "space_group": "R-3", "property": "spin–orbit splittings at the band edges", "method": {"name": "r²SCAN with spin–orbit coupling", "program": "dft", "known_error": "In our tests on 11 semiconductors with no atom heavier than tellurium, r²SCAN's split-off energies were typically 5% under the measured ones (in Carrier and Wei, arXiv:cond-mat/0403409), while its gaps are usually too narrow, and its spin splittings have had only one test against measurement (Sakano et al., arXiv:1205.3005)."}, "notes": ["The bands, and so the gap, were made self-consistent with spin–orbit coupling, with no atom moved.", "The crystal has an inversion, which with time reversal keeps every level twofold, so no band's spins are split.", "The remaining notes are on the crystal's structure and ground state.", "The gap of a halide in r²SCAN+rVV10 is typically 25 to 35% too narrow, by our tests."], "caution": "Some of these results are doubtful; see the notes after them.", "values": {"r²SCAN_gap_without_the_coupling_eV": 5.3, "r²SCAN_gap_with_the_coupling_eV": 5.17, "valence_top_at": "Γ", "conduction_bottom_at": "Γ", "valence_spin_splitting_meV": 0, "valence_spin_splitting_coefficient_α_eV_Å": 0, "conduction_spin_splitting_meV": 0, "conduction_spin_splitting_coefficient_α_eV_Å": 0}, "structure": {"cell": {"a": 7.912, "c": 21.124}, "sites": [["K", "6c", 0, 0, 0.1412], ["Sr", "6c", 0, 0, 0.3447], ["Br", "18f", 0.0219, 0.3834, 0.9186]], "relaxed_in": "r²SCAN+rVV10", "starting_structure": "a calculated one, made by putting other elements into a structure from the Materials Project or the Crystallography Open Database and relaxing it with the learned potential PET-OMat"}, "ground_state": {"method": "r²SCAN+rVV10", "program": "dft", "energy_above_hull_meV_per_atom": 47, "magnetic_order": "none"}, "notes_on_the_results": {"notes": ["Without the coupling, the valence edge at Γ has three levels within 83 meV. With it, the second pair of levels there lies 60 meV lower than the first, and the third 272 meV lower. The closest fit to one threefold level has a split-off energy of 233 meV. That doesn't count as a value, since without the coupling another level lies only 137 meV beyond them, and may be among those pairs.", "Without the coupling, the conduction edge isn't a threefold level that lies clear of the other bands, so it gets no split-off energy.", "The remaining notes are on the crystal's structure and ground state.", "Another structure of this formula, one built by analogy with a form of KCaBr₃, in space group Cmcm, lies 24 meV per atom below the crystal."]}, "run_times": {"this_property": ["r²SCAN single point, 2 runs (10 atoms): 9 s (3×3×3 k-mesh) and 12 s (100 k-points) on 4 vCPUs (Intel Xeon).", "r²SCAN single point with band energies, 2 runs (10 atoms, 3×3×3 k-mesh): 9 s (bands at 4 k-points) and 19 s (bands at 52 k-points) on 4 vCPUs (Intel Xeon).", "r²SCAN+SOC single point with band energies (10 atoms, 3×3×3 k-mesh, with a search for the band edges over many further k-points): 5 s on 16 vCPUs (AMD EPYC).", "Together these used 4.6 vCPU-minutes."]}}